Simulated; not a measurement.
{"formula": "La4PTe3", "space_group": "R-3m", "property": "orbital make-up of the electronic states", "method": {"name": "r²SCAN+rVV10, with Löwdin's projections of the states", "program": "our DFT code", "known_error": "In our tests on 61 crystals, our DFT code and VASP agreed within 0.05 eV on a centre and 1 point on a share nine times in ten, but another choice of orbitals often changes a share by 10 to 60% of itself, and typically moves a centre by 0.1 eV, or by 0.3 for an early metal's d and 0.7 for a metal's p."}, "notes": ["Our DFT code projects the states on free atoms' orbitals, made orthogonal by Löwdin's method, and our own script averages over energy, so counts and shares are approximate.", "A shell's centre is the mean energy of the middle 80% of its filled states, over all its element's atoms, and its marks are the means around their 10% and 90% points. Its count includes its share of the bonds, so a formally empty shell has one too.", "Energies are from the Fermi level, and states are counted down to −12 eV, or −17 for La 5d, P 3p, Te 5s and Te 5p. A shell may have gaps between its marks, so its centre is a mean and needn't be a level. Weight in a distant band can pull a mark far out, and the centre too.", "Densities of states are of both spins, and are converged to about 5%, except beside narrow peaks and in dips. Those at the Fermi level are averaged over about 0.1 eV, so beside a steep edge they take in its tail.", "The rest of the states lies in shells that aren't named, such as most elements' outer s, or in no orbital, as between the atoms. Most metals' empty p shells aren't projected on, so their neighbours' counts and shares take in part of that weight.", "The d shell of La is wide enough to take in part of the neighbours' states, so its weight in the filled states and at the Fermi level can be too high.", "The f shell of La is empty in the free atom, so its count is mixed in from other states, and its weight in the filled states and at the Fermi level depends much on the projection.", "These states are calculated without spin–orbit coupling, which would split Te 5p."], "structure": {"cell": {"a": 4.431, "c": 45.31}, "sites": [["La", "6c", 0, 0, 0.1245], ["La", "6c", 0, 0, 0.3679], ["P", "3a", 0, 0, 0], ["Te", "3b", 0, 0, 0.5], ["Te", "6c", 0, 0, 0.2528]], "relaxed_in": "r²SCAN+rVV10", "starting_structure": "a calculated one from the Alexandria database"}, "values": {"filled_shells": {"La 5d": {"electrons_per_atom": 2.1, "centre_eV": null, "lower_mark_eV": null, "upper_mark_eV": -0.3}, "La 4f": {"electrons_per_atom": 0.2, "centre_eV": -2.15, "lower_mark_eV": -4.4, "upper_mark_eV": -0.1}, "P 3p": {"electrons_per_atom": 3.8, "centre_eV": -2.63, "lower_mark_eV": -3.5, "upper_mark_eV": -2.4}, "Te 5s": {"electrons_per_atom": 1.6, "centre_eV": -12.09, "lower_mark_eV": -12.4, "upper_mark_eV": -11.9}, "Te 5p": {"electrons_per_atom": 4.4, "centre_eV": -3.85, "lower_mark_eV": -4.8, "upper_mark_eV": -2.9}}, "states_at_the_fermi_level_per_eV_per_atom": 0.5, "mean_states_per_eV_per_atom_in_ranges_from_the_fermi_level": {"−1.5 to 0 eV": 0.25, "−0.3 to 0 eV": 0.48, "0 to 0.3 eV": 0.53, "0 to 1.5 eV": 1.64}, "shares_at_the_fermi_level_percent": {"La 5d": 73, "La 4f": 14, "Te 5p": 5, "P 3p": 1, "the rest": 6}, "states_at_the_fermi_level_per_eV_per_atom_of_its_element": {"La 5d": 0.73, "La 4f": 0.14, "P 3p": 0.058, "Te 5s": 0.003, "Te 5p": 0.069}}, "ground_state": {"method": "r²SCAN+rVV10", "program": "our DFT code", "energy_above_hull_meV_per_atom": 11, "magnetic_order": "none"}, "notes_on_the_results": {"notes": ["Part of La 5d lies far down, among the s bands, which pull its lower mark down to −8.3 eV, and can pull its centre too, which comes out at −2.99 eV, so neither is given as a value.", "Within 1.5 eV of the Fermi level the density of states, per eV and atom and averaged over about 0.1 eV, is highest (7.25) at the upper end of that range. Unaveraged, it is under 0.002, as in a gap or a very light band, from about −2.13 to −1.43 eV."]}, "run_times": {"this_property": ["Our DFT code, r²SCAN+rVV10 single point with density of states (8 atoms, 9×9×9 k-mesh, 17×17×17 k-mesh for the density of states): 85 s on 16 vCPUs (Intel Xeon)."]}}